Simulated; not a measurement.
{"formula": "La3AgSiSe7", "space_group": "P6_3", "property": "dielectric response", "method": {"name": "r²SCAN perturbation theory, at 0 K", "program": "dft", "known_error": "In our tests against measurements, in r²SCAN, electronic permittivities over 5, in transition metals' compounds, were typically 16% too high (12 crystals), and static ones under 20 in those compounds were 13% off (10, mostly measured at room temperature)."}, "notes": ["The indices and the reflectance, at normal incidence, hold well below the gap and above the vibrations, and the polarisability is by Clausius and Mossotti's relation. A single permittivity is a mean over directions, and the single index and the reflectance follow from the mean electronic permittivity. The principal indices are listed lowest first, and the birefringence is their spread.", "Tensors have x along a and y in the plane of a and b, and a Born tensor is that of the atom at its site's listed position, with a row for each direction of the field. An element's sites are numbered in the structure's order.", "The listed frequencies are harmonic, at Γ and transverse, with each degenerate set given once. Stability away from Γ wasn't calculated.", "The static permittivity is for a cell that keeps its shape, so it leaves out any part from a piezoelectric strain.", "The remaining notes are on the crystal's structure and ground state.", "r²SCAN puts Cu's and Ag's filled d levels too high, so such a compound's gap is typically 0.6 to 1.1 eV too narrow, and can close."], "caution": "Some of these results are doubtful; see the notes after them.", "structure": {"cell": {"a": 10.9, "c": 6.103}, "sites": [["Ag", "2a", 0, 0, 0], ["La", "6c", 0.1247, 0.3578, 0.4606], ["Si", "2b", "1/3", "2/3", 0.8696], ["Se", "2b", "1/3", "2/3", 0.2381], ["Se", "6c", 0.0916, 0.266, 0.9745], ["Se", "6c", 0.1125, 0.5884, 0.7249]], "relaxed_in": "r²SCAN", "starting_structure": "a measured one from the Crystallography Open Database"}, "values": {"static_permittivity": 15.7, "electronic_permittivity": 7.49, "ionic_permittivity": 8.22, "refractive_index": 2.74, "principal_refractive_indices": [2.717, 2.745, 2.745], "birefringence": 0.028, "reflectance_below_the_gap": 0.216, "electronic_polarisability_Å3_per_formula_unit": 51.3, "static_permittivity_tensor": [[15.5, 0, 0], [0, 15.5, 0], [0, 0, 16.1]], "electronic_permittivity_tensor": [[7.54, 0, 0], [0, 7.54, 0], [0, 0, 7.38]], "born_charges_e": [{"site": "Ag", "mean": 0.55, "tensor": [[0.58, -0.02, 0], [0.02, 0.58, 0], [0, 0, 0.5]]}, {"site": "La", "mean": 4.22, "tensor": [[3.63, -0.12, 0.4], [-0.04, 4.87, 0.62], [0.27, 0.13, 4.15]]}, {"site": "Si", "mean": 2.73, "tensor": [[2.5, 0.21, 0], [-0.21, 2.5, 0], [0, 0, 3.18]]}, {"site": "Se1", "mean": -2.09, "tensor": [[-1.83, -0.05, 0], [0.05, -1.83, 0], [0, 0, -2.6]]}, {"site": "Se2", "mean": -2.46, "tensor": [[-2.91, -0.18, 0.07], [-0.29, -1.66, -0.12], [-0.05, -0.14, -2.83]]}, {"site": "Se3", "mean": -2.15, "tensor": [[-2.55, 0.14, 0.11], [0.26, -2.22, -0.23], [0.2, -0.18, -1.69]]}], "infrared_active_frequencies_cm-1": [34, 45, 64, 76, 86, 87, 97, 113, 121, 124, 125, 132, 134, 146, 146, 167, 175, 181, 200, 221, 392, 435], "permittivity_that_each_adds": [0.16, 0.11, 0.05, 0.01, 0.49, 0.01, 1.04, 0.43, 1.99, 0.06, 0.39, 0.96, 0.14, 1.45, 0.16, 0.04, 0.27, 0.1, 0.01, 0.01, 0.22, 0.12], "other_optical_frequencies_cm-1": [63, 70, 71, 78, 79, 83, 91, 102, 104, 109, 117, 127, 128, 138, 141, 143, 147, 167, 172, 180, 198, 220, 403, 441], "highest_polar_longitudinal_frequency_cm-1": 447}, "ground_state": {"method": "r²SCAN", "program": "dft", "energy_above_hull_meV_per_atom": 0, "magnetic_order": "none"}, "notes_on_the_results": {"notes": ["The k-mesh may be coarse for the vibrations. It wasn't refined further, since a small error in their forces would change the static permittivity by under 4%.", "Of the 8.22 that the ions add to the mean permittivity, 1.99 comes from the vibration at 121 cm⁻¹ (kinetic energy 53% La and 46% Se), 1.45 from that at 146 cm⁻¹ (83% Se and 14% La) and 1.04 from that at 97 cm⁻¹ (71% Se and 23% La). The lowest vibration that adds 0.1 or more is at 34 cm⁻¹ (82% Ag and 10% La), and adds 0.16. The polar vibrations' mean frequency, weighted by what each adds and taken over inverse squares, is 106 cm⁻¹.", "The lowest optical vibration's kinetic energy is 82% Ag and 10% La, and the highest one's 84% Si and 15% Se.", "The remaining notes are on the crystal's structure and ground state.", "Its volume ends 8% larger than in the measured structure from which it began, which is beyond the usual error."]}, "run_times": {"this_property": ["r²SCAN DFPT Γ-point phonons, permittivity and Born charges with their ground state (24 atoms, 45 k-points, further k-points of its own for the field's response): 3.1 min on 16 vCPUs (AMD EPYC)."]}}